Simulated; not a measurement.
{"material": "amorphous SiO₂/largely crystalline HfO₂ with an oxide layer of 75% Ga and 25% Sm", "family": "dipole layers between amorphous silica and largely crystalline hafnia", "design": {"dopant": "Ga", "codopant": "Sm", "share": 25}, "added_cations_1e14_per_cm2": {"Ga": 5.44, "Sm": 1.81}, "method": "Learned potentials made this structure. NEP89 quenched the two films, and PET-MAD relaxed them, and then, with every mass set to 25 u, melted the middle of the stack at 5000 K, held it at 3200 K for 4.5 ps, cooled it to 1400 K in 9 ps and then to 100 K, and relaxed it. r²SCAN in our DFT code at 500 eV (PAW, Γ point, dipole correction) then relaxed it for up to 12 steps, towards 0.12 eV/Å. Atoms tagged 0 stayed where the potentials put them, and those tagged 2 moved as one body. The undoped stacks' and crystalline oxides' values were calculated beforehand in our DFT code, with the same PAW files. A threshold shift is the vacuum step of a blank, which is the same stack with a layer of HfO₂, less this stack's. The learned potential is poor for open 4f shells, so it melted Y in place of Sm, and only the DFT relaxation tells the two apart. There Sm is trivalent, with its 4f electrons held in the core, so their levels are left out of the gap.", "check_against_measurements": "This method missed its check: for six elements, differences between mean shifts were 0.32 V off, where 0.25 was allowed and predicting no change gives 0.44. That supports a large change's direction, and not its size. The other quantities are unchecked. No measured shift was compared for Ga. No measured shift was compared for Sm.", "limits": "There is no silicon channel, gate metal or fixed charge, and the layer was put at the interface by hand. The potentials have no explicit long-range electrostatics. PET-MAD's energies favour large dipoles more than r²SCAN's do, so it probably exaggerates differences between layers. The slab's free faces can set its gap. The melt's height is fixed by an assumed volume for each oxide, which the added thickness mostly repeats.", "note": "This is one small glass. Its step scatters from glass to glass by 0.6 to 1.2 V, depending on the layer, so only the mean of many is a prediction. A state's shares are as our DFT code divides it among the atoms, and another division would give other shares.", "caution": "Some of these results are doubtful; see the notes after them.", "zero_of_the_shifts": "The blank only adds HfO₂ to HfO₂, which should shift nothing, yet its vacuum step lies 0.26 ± 0.05 V from that of the stack with no layer, for an unknown cause. So the zero of these shifts is unsure by about that much, and those from the blank were mostly more negative than the measured ones. This layer's mean shift is negative from the blank and positive from the stack with no layer, so the calculation doesn't show which way it moves a threshold.", "threshold_shift_of_all_cells_V": {"mean": -0.118, "standard_error": 0.086, "cells": 127, "mean_from_the_stack_with_no_layer": 0.145}, "r2SCAN": {"vacuum_step_hafnia_less_silica_eV": -0.788, "slab_gap_eV": 4.02, "highest_filled_state_shares": {"O": 0.96, "Si": 0.02, "Hf": 0.01, "Ga": 0.01, "Sm": 0.0}, "lowest_empty_state_shares": {"O": 0.56, "Si": 0.04, "Hf": 0.12, "Ga": 0.26, "Sm": 0.02}, "threshold_shift_V": 0.334, "largest_force_left_eV_per_angstrom": 0.116, "dopants": {"Ga": {"effective_coordination_number": 3.75, "oxygen_bond_angstrom": 1.842, "share_of_its_oxygens_on_Si": 0.44, "share_of_its_oxygens_on_Hf": 0.39}, "Sm": {"effective_coordination_number": 5.78, "oxygen_bond_angstrom": 2.354, "share_of_its_oxygens_on_Si": 0.5, "share_of_its_oxygens_on_Hf": 0.42}}, "Si_O_Si_bridges": 42, "oxygens_on_one_Si": 12, "O_O_bonds": 0}, "structure_from_the_learned_potentials": {"cell_angstrom": [10.5, 10.5, 29.0], "elements": "O O Si Si Si O O O Si O O Si O O Si O Si O Si Si O O O O O Si O Si O O O O Si O Si Si O O Si O O O O Si O O O O O O Si O O Si O O O O O O Si O Si O Si Si O O O Si Si O O O O O O O Hf O O Hf O Hf O Hf Hf O Hf O Hf Hf O O Hf O O O Hf O O O O O O Hf O O Hf O O Hf O O Hf O Hf O Hf O Hf Hf Hf O Hf O Hf O O O Hf O O O O O O O O O Hf O O Hf Ga O Sm Ga O O O O O O O Sm Ga Ga O O Ga O O Ga", "tags": "11100011100110011011101000011110000000100010011110101111001111101011100022111121112122111221121122212221122111211111211112212211121212112211111211111111111111111111", "positions_angstrom": [[5.866, 9.372, 10.744], [0.338, 0.715, 10.008], [3.145, 7.598, 13.257], [5.177, 0.056, 6.9], [10.236, 8.836, 7.286], [8.065, 0.122, 8.599], [6.006, 2.379, 13.413], [2.278, 2.373, 10.359], [8.201, 4.13, 11.402], [1.141, 4.42, 7.68], [4.697, 5.555, 5.719], [4.588, 5.488, 11.849], [7.95, 4.984, 12.779], [2.021, 5.082, 5.315], [1.091, 3.98, 6.113], [2.72, 9.008, 12.564], [6.673, 1.644, 12.082], [6.965, 6.523, 6.863], [9.416, 10.351, 9.633], [6.367, 5.342, 9.425], [0.986, 6.174, 9.523], [5.476, 10.496, 8.463], [7.588, 6.472, 9.193], [4.266, 1.364, 6.501], [8.49, 2.088, 6.87], [3.159, 6.142, 5.845], [2.283, 10.496, 5.53], [5.015, 0.093, 10.032], [1.917, 9.987, 18.36], [1.447, 4.573, 11.574], [5.365, 5.991, 10.505], [9.384, 10.019, 6.49], [2.674, 8.983, 6.043], [4.204, 9.258, 6.621], [2.622, 1.268, 6.513], [8.585, 3.684, 6.527], [8.774, 4.814, 7.707], [2.877, 6.382, 7.432], [1.983, 0.963, 9.678], [6.706, 0.15, 6.294], [2.934, 7.616, 5.161], [1.292, 8.655, 6.875], [0.244, 9.327, 14.14], [8.154, 0.487, 7.021], [1.854, 2.555, 5.935], [8.64, 9.82, 10.936], [3.071, 4.648, 9.442], [5.643, 1.427, 10.826], [9.576, 4.656, 10.761], [9.471, 7.399, 7.093], [5.297, 1.754, 14.768], [7.084, 4.106, 5.936], [5.528, 5.421, 13.166], [2.662, 3.843, 10.796], [8.035, 2.532, 11.841], [7.027, 0.182, 12.669], [10.009, 3.853, 5.68], [5.543, 4.683, 8.083], [2.57, 9.332, 16.059], [0.031, 6.895, 11.922], [0.371, 5.658, 10.973], [6.498, 1.222, 15.718], [3.207, 0.288, 15.817], [2.164, 1.002, 8.073], [7.224, 9.404, 11.67], [2.068, 5.464, 8.496], [3.423, 6.576, 12.012], [3.352, 0.081, 10.134], [7.065, 4.136, 10.244], [8.352, 6.4, 7.725], [6.032, 5.204, 6.609], [10.206, 9.215, 8.867], [9.373, 3.278, 22.194], [1.867, 10.138, 21.575], [10.117, 1.689, 20.456], [7.638, 3.664, 17.051], [7.662, 9.094, 16.546], [9.835, 5.688, 17.109], [3.31, 8.539, 22.024], [2.823, 3.647, 17.611], [5.294, 9.49, 19.052], [0.492, 10.314, 19.814], [9.952, 8.622, 23.839], [5.859, 3.64, 20.884], [1.898, 1.544, 23.5], [3.079, 1.502, 21.837], [8.659, 7.402, 16.471], [4.893, 5.541, 20.913], [3.83, 5.353, 18.565], [4.127, 3.32, 21.99], [8.684, 1.359, 21.989], [3.428, 8.583, 18.102], [2.289, 6.84, 18.057], [6.808, 4.695, 22.735], [5.965, 10.437, 20.907], [9.304, 3.74, 14.876], [9.764, 6.972, 21.953], [7.21, 7.685, 23.765], [5.935, 6.559, 22.814], [5.025, 3.678, 18.964], [9.878, 10.114, 21.699], [1.503, 3.494, 21.701], [1.979, 8.59, 23.654], [6.889, 1.915, 21.26], [6.913, 6.438, 15.205], [0.624, 6.865, 23.414], [1.721, 6.754, 21.715], [10.178, 5.179, 19.983], [8.571, 4.798, 18.428], [2.367, 4.953, 19.938], [1.89, 4.969, 23.723], [3.769, 2.098, 18.554], [2.174, 1.867, 19.786], [10.316, 8.324, 16.792], [0.532, 10.068, 16.513], [7.238, 0.955, 18.328], [8.718, 5.182, 21.955], [4.541, 7.754, 14.06], [0.66, 3.304, 19.819], [1.951, 6.983, 14.159], [1.114, 6.85, 19.731], [3.021, 5.115, 22.015], [0.51, 3.327, 23.395], [7.712, 6.7, 18.271], [8.38, 8.482, 22.36], [9.894, 1.362, 23.682], [6.216, 10.191, 17.18], [7.655, 4.386, 20.2], [7.56, 9.158, 20.22], [7.377, 10.275, 22.358], [6.461, 7.617, 19.706], [9.914, 5.153, 23.735], [9.702, 1.012, 15.718], [5.394, 8.33, 21.577], [7.425, 6.793, 21.33], [4.874, 7.001, 18.62], [3.94, 6.705, 23.075], [4.306, 10.463, 22.262], [4.17, 0.602, 14.54], [0.003, 8.412, 19.677], [8.692, 1.786, 17.278], [2.893, 8.17, 20.107], [4.643, 1.444, 20.223], [0.686, 10.212, 23.288], [1.435, 10.121, 13.009], [1.23, 1.324, 12.779], [7.147, 4.098, 14.841], [3.2, 4.185, 15.828], [1.524, 4.215, 15.109], [3.985, 3.974, 11.716], [4.218, 5.622, 16.419], [7.464, 8.058, 12.481], [4.962, 8.598, 16.644], [4.677, 3.129, 15.382], [9.905, 3.152, 18.221], [0.454, 2.316, 14.431], [5.1, 7.073, 15.622], [6.987, 6.558, 13.25], [10.022, 0.397, 18.126], [9.585, 6.624, 14.702], [0.283, 7.528, 13.626], [1.899, 1.236, 15.802], [4.166, 0.694, 17.13], [10.424, 5.116, 15.453]]}, "structure_after_r2SCAN": {"cell_angstrom": [10.5, 10.5, 29.0], "elements": "O O Si Si Si O O O Si O O Si O O Si O Si O Si Si O O O O O Si O Si O O O O Si O Si Si O O Si O O O O Si O O O O O O Si O O Si O O O O O O Si O Si O Si Si O O O Si Si O O O O O O O Hf O O Hf O Hf O Hf Hf O Hf O Hf Hf O O Hf O O O Hf O O O O O O Hf O O Hf O O Hf O O Hf O Hf O Hf O Hf Hf Hf O Hf O Hf O O O Hf O O O O O O O O O Hf O O Hf Ga O Sm Ga O O O O O O O Sm Ga Ga O O Ga O O Ga", "tags": "11100011100110011011101000011110000000100010011110101111001111101011100022111121112122111221121122212221122111211111211112212211121212112211111211111111111111111111", "positions_angstrom": [[5.865, 9.416, 10.756], [0.33, 0.748, 9.949], [3.027, 7.682, 13.097], [5.177, 0.056, 6.9], [10.236, 8.836, 7.286], [8.065, 0.122, 8.599], [5.774, 2.475, 13.209], [2.304, 2.384, 10.332], [8.143, 4.191, 11.42], [1.141, 4.42, 7.68], [4.697, 5.555, 5.719], [4.526, 5.565, 11.797], [7.849, 5.05, 12.773], [2.021, 5.082, 5.315], [1.091, 3.98, 6.113], [2.496, 9.01, 12.341], [6.627, 1.714, 12.029], [6.965, 6.523, 6.863], [9.422, 10.373, 9.617], [6.351, 5.362, 9.415], [0.975, 6.164, 9.521], [5.476, 10.496, 8.463], [7.588, 6.474, 9.189], [4.266, 1.364, 6.501], [8.49, 2.088, 6.87], [3.159, 6.142, 5.845], [2.283, 10.496, 5.53], [5.014, 0.114, 10.016], [1.621, 10.23, 18.227], [1.405, 4.531, 11.551], [5.348, 6.044, 10.475], [9.384, 10.019, 6.49], [2.674, 8.983, 6.043], [4.204, 9.258, 6.621], [2.622, 1.268, 6.513], [8.585, 3.684, 6.527], [8.774, 4.814, 7.707], [2.877, 6.382, 7.432], [1.989, 0.971, 9.676], [6.706, 0.15, 6.294], [2.934, 7.616, 5.161], [1.292, 8.655, 6.875], [0.092, 9.345, 14.051], [8.154, 0.487, 7.021], [1.854, 2.555, 5.935], [8.65, 9.903, 10.943], [3.077, 4.662, 9.436], [5.677, 1.471, 10.724], [9.536, 4.674, 10.79], [9.471, 7.399, 7.093], [4.97, 1.905, 14.523], [7.084, 4.106, 5.936], [5.434, 5.582, 13.132], [2.656, 3.85, 10.782], [8.017, 2.595, 11.884], [7.005, 0.276, 12.657], [10.009, 3.853, 5.68], [5.543, 4.683, 8.083], [2.29, 9.535, 15.932], [0.028, 6.874, 11.937], [0.355, 5.656, 10.971], [6.176, 1.496, 15.531], [2.921, 0.485, 15.647], [2.164, 1.002, 8.073], [7.228, 9.491, 11.67], [2.068, 5.464, 8.496], [3.315, 6.604, 11.902], [3.36, 0.099, 10.13], [7.029, 4.154, 10.244], [8.352, 6.4, 7.725], [6.032, 5.204, 6.609], [10.206, 9.215, 8.867], [8.985, 3.505, 22.033], [1.479, 10.366, 21.414], [9.714, 1.905, 20.292], [7.154, 3.907, 17.066], [7.344, 9.28, 16.365], [9.541, 5.908, 17.106], [2.921, 8.766, 21.862], [2.515, 3.863, 17.365], [4.996, 9.705, 18.861], [0.121, 10.548, 19.63], [9.563, 8.85, 23.677], [5.482, 3.89, 20.778], [1.51, 1.771, 23.339], [2.69, 1.73, 21.676], [8.374, 7.602, 16.374], [4.525, 5.78, 20.818], [3.45, 5.556, 18.344], [3.739, 3.548, 21.828], [8.296, 1.587, 21.828], [3.116, 8.795, 17.941], [1.963, 7.062, 17.865], [6.42, 4.922, 22.573], [5.568, 10.646, 20.766], [8.889, 3.714, 15.12], [9.376, 7.2, 21.792], [6.822, 7.913, 23.604], [5.547, 6.786, 22.652], [4.592, 3.882, 18.886], [9.49, 10.341, 21.537], [1.114, 3.722, 21.539], [1.59, 8.818, 23.492], [6.48, 2.13, 21.083], [6.701, 6.649, 15.15], [0.236, 7.092, 23.252], [1.333, 6.981, 21.554], [9.79, 5.397, 19.894], [8.176, 5.016, 18.342], [1.998, 5.189, 19.746], [1.502, 5.197, 23.562], [3.374, 2.299, 18.393], [1.772, 2.132, 19.613], [10.018, 8.544, 16.677], [0.25, 10.266, 16.339], [7.034, 1.191, 18.042], [8.329, 5.409, 21.794], [4.437, 7.948, 13.844], [0.242, 3.526, 19.688], [1.924, 7.063, 14.111], [0.759, 7.063, 19.545], [2.633, 5.342, 21.853], [0.121, 3.554, 23.233], [7.393, 6.937, 18.151], [7.992, 8.709, 22.199], [9.505, 1.589, 23.521], [5.943, 10.43, 17.004], [7.271, 4.614, 20.086], [7.199, 9.391, 20.072], [6.989, 10.503, 22.197], [6.109, 7.85, 19.538], [9.526, 5.38, 23.574], [9.425, 1.1, 15.457], [5.006, 8.557, 21.415], [7.034, 7.023, 21.171], [4.539, 7.178, 18.448], [3.551, 6.933, 22.914], [3.917, 10.69, 22.1], [3.899, 0.701, 14.353], [-0.334, 8.64, 19.508], [8.445, 2.069, 16.97], [2.542, 8.373, 19.945], [4.209, 1.576, 20.033], [0.297, 10.439, 23.127], [1.242, 10.114, 12.88], [1.113, 1.304, 12.56], [6.656, 4.254, 14.876], [2.85, 4.4, 15.585], [1.13, 4.362, 14.946], [3.962, 4.034, 11.714], [3.979, 5.774, 16.188], [7.491, 8.146, 12.469], [4.663, 8.805, 16.484], [4.274, 3.287, 15.043], [9.547, 3.406, 18.056], [0.109, 2.43, 14.08], [4.856, 7.296, 15.467], [6.956, 6.666, 13.218], [9.759, 0.695, 17.906], [9.375, 6.692, 14.65], [0.2, 7.517, 13.654], [1.611, 1.425, 15.561], [3.868, 0.938, 16.945], [10.034, 5.146, 15.509]]}, "notes_on_the_results": {"known_limit": "Where our DFT code holds a lanthanide's 4f shell in the core, it uses pslibrary's PAW files with an added f projector. That projector was set by agreement with VASP, so a repeat in VASP isn't wholly independent. "}, "run_times": ["melt and quench of 2 cells with the learned potential PET-MAD, 64 runs (164 atoms): 2,119 to 5,181 s each on 4 vCPUs (AMD EPYC, Intel Xeon).", "r²SCAN relaxation in our DFT code, 128 runs (164 atoms): 123 to 855 s each on 16 vCPUs (AMD EPYC, Intel Xeon).", "HSE06 single point in our DFT code, 4 runs (164 atoms): 440 to 937 s each on 16 vCPUs (AMD EPYC, Intel Xeon)."]}